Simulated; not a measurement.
{"formula": "K8Sb2Se", "space_group": "Immm", "property": "orbital make-up of the electronic states", "method": {"name": "r²SCAN+rVV10, with Löwdin's projections of the states", "program": "our DFT code", "known_error": "In our tests on 61 crystals, our DFT code and VASP agreed within 0.05 eV on a centre and 1 point on a share nine times in ten, but another choice of orbitals often changes a share by 10 to 60% of itself, and typically moves a centre by 0.1 eV, or by 0.3 for an early metal's d and 0.7 for a metal's p."}, "notes": ["Our DFT code projects the states on free atoms' orbitals, made orthogonal by Löwdin's method, and our own script averages over energy, so counts and shares are approximate.", "A shell's centre is the mean energy of the middle 80% of its filled states, over all its element's atoms, and its marks are the means around their 10% and 90% points. Its count includes its share of the bonds, so a formally empty shell has one too.", "Energies are from the valence-band top, and states are counted down to −17 eV. A shell may have gaps between its marks, so its centre is a mean and needn't be a level. Weight in a distant band can pull a mark far out, and the centre too.", "The shares of the highest filled and the lowest empty state are means over any states that are degenerate with them. Those within 0.3 eV can differ, since a flatter band nearby can outweigh that state.", "These states are calculated without spin–orbit coupling, which would split Sb 5p and Se 4p.", "The remaining notes are on the crystal's structure and ground state.", "Without spin–orbit coupling, a narrow gap in r²SCAN+rVV10 of a compound of Sb, Te, Hg or Tl can be too wide as well as too narrow."], "caution": "Some of these results are doubtful; see the notes after them.", "values": {"filled_shells": {"K 3p": {"electrons_per_atom": 6.0, "centre_eV": -14.89, "lower_mark_eV": -15.4, "upper_mark_eV": -14.6}, "Sb 5s": {"electrons_per_atom": 1.8, "centre_eV": -7.29, "lower_mark_eV": -7.4, "upper_mark_eV": -7.2}, "Sb 5p": {"electrons_per_atom": 4.8, "centre_eV": -0.41, "lower_mark_eV": -0.9, "upper_mark_eV": -0.1}, "Se 4p": {"electrons_per_atom": 5.4, "centre_eV": -2.0, "lower_mark_eV": -2.2, "upper_mark_eV": -1.6}}, "shares_within_0.3_eV_of_the_valence_band_top_percent": {"Sb 5p": 89, "Se 4p": 1, "the rest": 10}, "shares_within_0.3_eV_of_the_conduction_band_bottom_percent": {"Sb 5s": 15, "Sb 5p": 11, "Se 4p": 1, "the rest": 73}, "shares_of_the_highest_filled_state_percent": {"Sb 5p": 94, "the rest": 6}, "shares_of_the_lowest_empty_state_percent": {"Sb 5s": 18, "Sb 5p": 3, "the rest": 80}}, "structure": {"cell": {"a": 5.894, "b": 7.898, "c": 17.799}, "sites": [["K", "4g", 0, 0.2608, 0], ["K", "4i", 0, 0, 0.1972], ["K", "8l", 0, 0.2446, 0.3565], ["Sb", "4j", 0.5, 0, 0.3234], ["Se", "2b", 0, 0.5, 0.5]], "relaxed_in": "r²SCAN+rVV10", "starting_structure": "a calculated one from the Alexandria database"}, "ground_state": {"method": "r²SCAN+rVV10", "program": "our DFT code", "energy_above_hull_meV_per_atom": 16, "magnetic_order": "none"}, "notes_on_the_results": {"notes": ["The highest energy at which K 3p holds most of the states is −14.51 eV, and the next band begins 2.55 eV above that.", "The rest of the states lies in shells that aren't named, such as most elements' outer s, or in no orbital, as between the atoms. At the conduction-band bottom it is so large that the named shells are a poor description. Most metals' empty p shells aren't projected on, so their neighbours' counts and shares take in part of that weight."]}, "run_times": {"this_property": ["Our DFT code, r²SCAN+rVV10 single point with density of states (11 atoms, 6×6×6 k-mesh, 10×10×10 k-mesh for the density of states): 46 s on 16 vCPUs (AMD EPYC)."]}}